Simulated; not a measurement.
{"formula": "ZnFe(PO4)2", "space_group": "P2_1/m", "property": "plasma frequency and Fermi velocity", "method": {"name": "r²SCAN+U (U = 2.5 eV on Fe)", "program": "The DFT code and BoltzTraP2 26.3.1", "known_error": "In our tests on 28 metals, its plasma frequencies missed the measured ones by 13% in the median and were mostly too high, most of all in the magnets Fe and FeSn, at 1.7 and 2.6 times the measured."}, "notes": ["BoltzTraP2 interpolated the bands from 1539 irreducible k-points. The sums over the Fermi surface are at 300 K, without spin–orbit coupling. The plasma frequency is Drude's, unscreened. All electrons are taken to have one mean free path λ, which isn't calculated. Correlations that make electrons heavier are left out.", "These figures depend on the U, and this method can leave a real Mott insulator metallic.", "These are the figures of the magnetic order that is given, and can change much with that order.", "The remaining notes are on the crystal's structure and ground state.", "r²SCAN+U can choose the wrong magnetic order, or give one to a crystal that really has none."], "caution": "The crystal's structure or ground state is in some doubt; see the notes after the results.", "structure": {"cell": {"a": 4.802, "b": 5.834, "c": 9.756, "beta": 90.25}, "sites": [["Zn", "2e", 0.0822, 0.25, 0.2188], ["Fe", "2e", 0.4352, 0.25, 0.7219], ["P", "2e", 0.6031, 0.25, 0.407], ["P", "2e", 0.8819, 0.25, 0.9059], ["O", "2e", 0.1935, 0.25, 0.8772], ["O", "2e", 0.2898, 0.25, 0.3889], ["O", "2e", 0.6672, 0.25, 0.5612], ["O", "2e", 0.8397, 0.25, 0.0596], ["O", "4f", 0.2725, 0.5478, 0.166], ["O", "4f", 0.2548, 0.541, 0.6629]], "relaxed_in": "r²SCAN+U (U = 2.5 eV on Fe)", "starting_structure": "a calculated one from the Alexandria database"}, "values": {"plasma_frequency_eV": 1.04, "rms_fermi_velocity_1e5_m_per_s": 1.43, "resistivity_times_mean_free_path_1e-16_ohm_m2": 69.8, "lowest_plasma_frequency_eV": 0.33, "highest_plasma_frequency_eV": 1.3, "resistivity_times_mean_free_path_along_best_axis_1e-16_ohm_m2": 47.7, "resistivity_times_mean_free_path_along_worst_axis_1e-16_ohm_m2": 487, "spin_polarisation_of_current_percent": 100}, "ground_state": {"method": "r²SCAN+U", "program": "dft", "energy_above_hull_meV_per_atom": 101, "magnetic_order": "ferromagnetic"}, "notes_on_the_results": {"notes": ["The plasma frequency is 1.30 eV along c, 1.21 along b and 0.33 along a, with a root mean square of 1.04.", "The resistivity times λ is 47.7 × 10⁻¹⁶ Ω m² along b, 50.1 normal to the ab plane and 487 along a, with a harmonic mean of 69.8.", "The mean plasma frequency is 1.04 eV for the majority spin and 0.01 eV for the minority spin, which add in squares. In these sums the two spins have 0.23 and 0.00 states per eV and atom. With one relaxation time, the current's spin polarisation is 100%, in favour of the majority spin.", "The remaining notes are on the crystal's structure and ground state.", "The ground state's Fermi level lies about 0.4 eV below a gap of about 2.1 eV, with 2 holes between them for every 24 atoms.", "The crystal comes out as a metal with its U, which suits insulators: a U favours moments, and an order of charges or orbitals that would open a gap can be missed."]}, "run_times": {"this_property": ["r²SCAN+U single point with band energies, 11 runs (24 atoms, 576 k-points, spin-polarised): from 74 s (bands at 84 k-points) to 2.8 min (bands at 385 k-points) on 16 vCPUs (AMD EPYC), summing to 23 min.", "BoltzTraP2, band interpolation and Boltzmann transport, 4 runs (24 atoms, 11 bands): from 3 s (84 irreducible k-points) to 12 s (1,539 irreducible k-points) on 4 vCPUs (AMD EPYC), summing to 22 s.", "Together these used 6.1 vCPU-hours."]}}